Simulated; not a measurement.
{"material": "amorphous Si₆₉Al₁₃Mg₁₀B₈ oxynitride with 7% N", "family": "silicate glasses and oxynitrides", "design": {"base": "Si", "second": "Al", "second_percent": 13, "third": "B", "third_percent": 8, "fourth": "Mg", "fourth_percent": 10, "nitrogen": 7}, "nominal_atomic_percent": {"Al": 4.75, "B": 2.93, "Mg": 3.66, "N": 4.44, "O": 58.99, "Si": 25.23}, "method": "One cell of this glass, which learned potentials quenched from the melt and DFT then relaxed. One cell's values scatter about the glass's. Springs kept the hot anions from pairing. So fast a quench leaves more disorder than a real glass has, and the composition may really crystallise or unmix. VASP then calculated the cells in r²SCAN+rVV10 at one k-point, without spin. A cell counts as relaxed if no force is over 0.15 eV/Å. A learned potential proposes how the ions follow a strain or a field, and directions in which it slides are pinned. That can leave one cell's modulus a fifth too high. The moduli are Voigt's averages, an upper bound. Neighbours are counted within 1.32 times the cation's usual distance to its three nearest anions, and their means are over the cations. The mean bond length averages each kind of bond's median. The formation energy is from the elements' crystals and molecules, whose runs had their own cutoff and k-meshes, with no correction. The electrons' responses are plain r²SCAN's. The spectrum is of independent electrons on a finer mesh, with the empty bands raised by HSE06's shift. Tauc's line is fitted where α is 30,000 to 200,000 per cm, and no gap is given where it ends well below the cells' lowest transitions. The index is at 633 nm, from ε∞ in a finite field, with that spectrum's dispersion.", "check_against_measurements": {"summary": "Against measurements on dense films and bulk glasses of oxides and oxynitrides, this method's mean error, and its root-mean-square error in a change, were: density 1% low and 5% (45 cases); Young's modulus 18% low and 21% (29 cases); index 1% high and 3% (34 cases); dielectric constant κ 3% low and 37% (76 cases); Tauc gap 13% low and 23% (31 cases, and 1 with no value). Over amorphous materials of all sorts, they were 1% high and 2% for 50 bond lengths, and 1% high and 13% for 53 coordination numbers. No formation energy or thermal conductivity was compared.", "properties": {"density": {"bar": "met", "least_change_taken_as_resolved": "12%"}, "Young's modulus": {"bar": "missed, with an error in a change of 21% (23% among films), against a bar of 11% and 64% for predicting no change", "least_change_taken_as_resolved": "26%"}, "refractive index": {"bar": "missed, with an error in a change of 4.1% among films, against a bar of 3.5% and 19% for predicting no change", "least_change_taken_as_resolved": "7%"}, "dielectric constant κ": {"bar": "missed, with an error in a change of 37% (45% among films), against a bar of 15% and 90% for predicting no change", "least_change_taken_as_resolved": "57%"}, "Tauc gap": {"bar": "missed, with an error in a change of 23%, against a bar of 9% and 39% for predicting no change", "least_change_taken_as_resolved": "26%"}, "mean bond length": {"bar": "missed, with an error in a change of 2.7% among films, against a bar of 2% and 22% for predicting no change", "least_change_taken_as_resolved": "4%"}, "mean coordination number": {"bar": "missed, with an error in a change of 13% (15% among films), against a bar of 10% and 69% for predicting no change", "least_change_taken_as_resolved": "17%"}}}, "atoms_in_the_cell": {"Al": 4, "B": 3, "Mg": 4, "N": 5, "O": 59, "Si": 26}, "density_g_per_cm3": 2.51, "youngs_modulus_gpa": 94.55, "mean_coordination": 4.081, "mean_bond_length_angstrom": 1.703, "formation_energy_ev_per_atom": -2.766, "static_dielectric_constant": 5.635, "refractive_index": 1.563, "tauc_gap_ev": 6.309, "bulk_modulus_gpa": 72.277, "shear_modulus_gpa": 36.877, "electronic_dielectric_constant": 2.41, "hse06_gap_between_levels_at_gamma_ev": 4.576, "failures": [], "structure_from_the_learned_potential": {"cubic_cell_side_angstrom": 10.966, "positions_angstrom": {"Al": [[5.987, 5.786, 0.902], [0.79, 4.602, 6.076], [0.729, 5.363, 0.111], [10.433, 5.139, 2.856]], "B": [[3.645, 1.91, 9.685], [3.365, 6.073, 6.639], [8.628, 5.573, 1.037]], "Mg": [[3.057, 4.462, 8.549], [6.993, 8.369, 0.072], [9.961, 3.018, 1.012], [0.37, 8.75, 3.671]], "N": [[3.178, 2.498, 8.483], [0.212, 9.488, 5.616], [5.34, 9.606, 10.904], [5.832, 4.52, 2.184], [9.332, 2.191, 10.233]], "O": [[6.749, 2.988, 9.582], [0.791, 0.864, 0.466], [3.628, 0.246, 3.309], [1.059, 5.155, 4.359], [1.929, 2.004, 2.318], [7.55, 3.027, 3.765], [9.928, 5.288, 0.828], [0.073, 6.406, 9.8], [6.73, 9.596, 2.741], [5.853, 3.344, 7.061], [8.991, 8.156, 10.037], [3.437, 5.268, 3.073], [4.7, 8.291, 3.82], [1.354, 10.282, 2.466], [2.405, 5.483, 10.249], [9.106, 7.772, 5.708], [2.624, 10.029, 0.054], [1.389, 0.732, 4.633], [0.83, 3.55, 0.371], [7.256, 7.368, 3.923], [10.03, 6.816, 3.461], [4.673, 1.01, 9.767], [1.074, 5.82, 1.932], [7.081, 0.709, 10.785], [7.644, 6.003, 0.228], [8.684, 9.942, 6.922], [9.939, 10.637, 9.631], [8.518, 9.675, 0.895], [2.171, 5.508, 6.962], [0.755, 1.717, 9.03], [8.378, 3.569, 7.626], [3.59, 7.106, 5.815], [7.236, 5.489, 6.386], [4.494, 5.482, 7.25], [2.818, 9.578, 5.293], [8.305, 5.237, 2.389], [0.092, 9.214, 0.526], [8.78, 6.118, 8.369], [6.102, 0.915, 3.998], [8.405, 1.076, 5.345], [9.797, 1.213, 7.578], [3.605, 7.913, 9.48], [5.217, 1.069, 1.459], [4.931, 5.815, 10.514], [7.792, 3.003, 1.109], [1.203, 3.033, 6.701], [1.861, 0.398, 7.11], [2.121, 7.544, 3.704], [3.109, 2.246, 10.943], [7.212, 1.167, 7.666], [4.329, 2.726, 3.433], [10.227, 3.459, 2.834], [3.395, 7.626, 0.842], [5.203, 4.748, 4.868], [10.434, 8.162, 7.908], [8.425, 0.655, 2.785], [10.08, 5.069, 6.322], [9.22, 9.13, 3.39], [6.043, 7.41, 1.621]], "Si": [[8.684, 5.077, 7.118], [9.87, 7.112, 9.006], [7.367, 3.882, 2.422], [3.814, 8.927, 10.8], [10.183, 1.263, 9.163], [1.246, 10.319, 0.804], [8.512, 0.577, 6.878], [4.854, 1.247, 3.012], [7.736, 2.185, 10.618], [5.764, 4.8, 6.371], [4.696, 4.292, 3.394], [6.1, 8.128, 3.057], [8.242, 10.066, 2.463], [9.676, 9.494, 10.682], [1.992, 5.916, 3.268], [2.074, 0.671, 3.209], [1.518, 10.521, 5.786], [1.77, 1.931, 7.749], [1.701, 2.243, 0.706], [5.508, 0.32, 0.016], [3.532, 6.608, 10.508], [7.634, 1.433, 4.008], [9.923, 8.915, 6.559], [3.331, 8.199, 4.677], [8.828, 7.647, 4.147], [7.029, 2.752, 7.997]]}}, "structure_relaxed_by_dft": {"cubic_cell_side_angstrom": 10.945, "positions_angstrom": {"Al": [[5.972, 5.775, 0.894], [0.78, 4.588, 6.05], [0.733, 5.354, 0.112], [10.414, 5.128, 2.845]], "B": [[3.657, 1.904, 9.659], [3.34, 6.066, 6.625], [8.619, 5.576, 1.026]], "Mg": [[3.019, 4.45, 8.52], [6.985, 8.327, 0.049], [9.953, 2.997, 1.023], [0.358, 8.739, 3.665]], "N": [[3.193, 2.489, 8.461], [0.2, 9.485, 5.602], [5.337, 9.577, 10.895], [5.826, 4.505, 2.175], [9.322, 2.2, 10.206]], "O": [[6.725, 2.987, 9.57], [0.777, 0.866, 0.47], [3.622, 0.238, 3.293], [1.062, 5.142, 4.346], [1.929, 2.007, 2.312], [7.533, 3.031, 3.776], [9.918, 5.279, 0.822], [0.086, 6.409, 9.792], [6.703, 9.587, 2.74], [5.831, 3.328, 7.039], [8.974, 8.141, 10.005], [3.432, 5.268, 3.054], [4.68, 8.27, 3.808], [1.339, 10.267, 2.478], [2.402, 5.462, 10.218], [9.081, 7.754, 5.697], [2.621, 10.013, 0.071], [1.395, 0.753, 4.641], [0.83, 3.547, 0.368], [7.233, 7.35, 3.915], [10.018, 6.803, 3.451], [4.681, 1.0, 9.753], [1.072, 5.817, 1.916], [7.089, 0.705, 10.772], [7.632, 6.013, 0.22], [8.66, 9.911, 6.937], [9.926, 10.619, 9.616], [8.493, 9.645, 0.892], [2.143, 5.501, 6.945], [0.774, 1.713, 9.021], [8.352, 3.553, 7.606], [3.569, 7.102, 5.809], [7.21, 5.483, 6.379], [4.469, 5.467, 7.242], [2.81, 9.569, 5.282], [8.295, 5.242, 2.384], [0.09, 9.19, 0.533], [8.775, 6.094, 8.354], [6.097, 0.911, 4.003], [8.399, 1.059, 5.34], [9.796, 1.206, 7.561], [3.583, 7.906, 9.454], [5.227, 1.07, 1.461], [4.929, 5.815, 10.477], [7.793, 3.007, 1.11], [1.212, 3.033, 6.689], [1.875, 0.391, 7.111], [2.104, 7.537, 3.693], [3.114, 2.238, 10.921], [7.204, 1.154, 7.669], [4.317, 2.719, 3.436], [10.192, 3.452, 2.844], [3.383, 7.604, 0.842], [5.179, 4.747, 4.858], [10.434, 8.138, 7.885], [8.413, 0.663, 2.77], [10.05, 5.049, 6.29], [9.194, 9.11, 3.379], [6.025, 7.393, 1.613]], "Si": [[8.661, 5.061, 7.099], [9.862, 7.099, 8.984], [7.364, 3.879, 2.425], [3.809, 8.914, 10.78], [10.18, 1.263, 9.147], [1.24, 10.302, 0.817], [8.502, 0.567, 6.874], [4.851, 1.242, 3.013], [7.727, 2.188, 10.6], [5.738, 4.789, 6.36], [4.688, 4.286, 3.381], [6.08, 8.113, 3.046], [8.214, 10.051, 2.457], [9.655, 9.475, 10.664], [1.987, 5.911, 3.254], [2.07, 0.679, 3.213], [1.51, 10.508, 5.784], [1.787, 1.926, 7.735], [1.704, 2.241, 0.699], [5.515, 0.309, 0.022], [3.522, 6.595, 10.476], [7.63, 1.435, 4.009], [9.904, 8.897, 6.546], [3.315, 8.191, 4.666], [8.806, 7.625, 4.136], [7.001, 2.739, 7.984]]}}, "run_times": ["melt and quench on the learned potential PET-MAD-S 1.6 (with VASP's single points, to correct its pressure), 6 runs (99 to 101 atoms): 6,330 to 10,276 s each on 4 vCPUs (AMD EPYC).", "r²SCAN+rVV10 relaxation in VASP, 6 runs (99 to 101 atoms): 267 to 481 s each on 16 vCPUs (AMD EPYC).", "r²SCAN response to a field in VASP, 4 runs (99 to 101 atoms): 1,280 to 1,515 s each on 16 vCPUs (AMD EPYC).", "r²SCAN response to a field in VASP (again, by damped steps, as the Born charges had missed their sum rule), 2 runs (99 to 101 atoms): 2,775 to 2,835 s each on 16 vCPUs (AMD EPYC).", "r²SCAN+rVV10 force constants in VASP, 4 runs (99 to 101 atoms): 654 to 792 s each on 16 vCPUs (AMD EPYC).", "r²SCAN+rVV10 elastic constants in VASP, 6 runs (99 to 101 atoms): 819 to 1,549 s each on 16 vCPUs (AMD EPYC).", "HSE06 levels in VASP, 4 runs (99 to 101 atoms): 111 to 176 s each on 16 vCPUs (AMD EPYC).", "r²SCAN optical spectrum in VASP, 4 runs (99 to 101 atoms): 425 to 658 s each on 16 vCPUs (AMD EPYC, Intel Xeon)."]}